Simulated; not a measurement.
{"formula": "C10H6N2O4", "space_group": "C2/c", "property": "orbital make-up of the electronic states", "method": {"name": "r²SCAN+rVV10, with Löwdin's projections of the states", "program": "our DFT code", "known_error": "In our tests on 61 crystals, our DFT code and VASP agreed within 0.05 eV on a centre and 1 point on a share nine times in ten, but another choice of orbitals often changes a share by 10 to 60% of itself, and typically moves a centre by 0.1 eV, or by 0.3 for an early metal's d and 0.7 for a metal's p."}, "notes": ["Our DFT code projects the states on free atoms' orbitals, made orthogonal by Löwdin's method, and our own script averages over energy, so counts and shares are approximate.", "A shell's centre is the mean energy of the middle 80% of its filled states, over all its element's atoms, and its marks are the means around their 10% and 90% points. Its count includes its share of the bonds, so a formally empty shell has one too.", "Energies are from the valence-band top, and states are counted down to −12 eV. A shell may have gaps between its marks, so its centre is a mean and needn't be a level. Weight in a distant band can pull a mark far out, and the centre too.", "The shares of the highest filled and the lowest empty state are means over any states that are degenerate with them. Those within 0.3 eV can differ, since a flatter band nearby can outweigh that state.", "The rest of the states lies in shells that aren't named, such as most elements' outer s, or in no orbital, as between the atoms.", "The remaining notes are on the crystal's structure and ground state.", "In a crystal of molecules, the gap in r²SCAN+rVV10 was typically 35 to 45% narrower than by G₀W₀ in our tests."], "caution": "Some of these results are doubtful; see the notes after them.", "structure": {"cell": {"a": 10.319, "b": 11.502, "c": 7.736, "beta": 108.82}, "sites": [["C", "4e", 0, 0.0908, 0.25], ["C", "4e", 0, 0.8527, 0.25], ["C", "8f", 0.0668, 0.4057, 0.2616], ["C", "8f", 0.1071, 0.0309, 0.3758], ["C", "8f", 0.1068, 0.0893, 0.8773], ["C", "8f", 0.1159, 0.2835, 0.2738], ["H", "8f", 0.1332, 0.4797, 0.271], ["H", "8f", 0.1879, 0.1379, 0.9743], ["H", "8f", 0.1876, 0.0793, 0.4734], ["O", "8f", 0.068, 0.3239, 0.8896], ["O", "8f", 0.2309, 0.2484, 0.2994], ["N", "4e", 0, 0.2129, 0.25], ["N", "4e", 0, 0.7267, 0.25]], "relaxed_in": "r²SCAN+rVV10", "starting_structure": "a measured one from the Crystallography Open Database"}, "values": {"filled_shells": {"C 2p": {"electrons_per_atom": 2.6, "centre_eV": -4.74, "lower_mark_eV": -9.4, "upper_mark_eV": -0.8}, "H 1s": {"electrons_per_atom": 0.7, "centre_eV": -5.72, "lower_mark_eV": -9.7, "upper_mark_eV": -3.1}, "O 2p": {"electrons_per_atom": 4.5, "centre_eV": -3.21, "lower_mark_eV": -7.5, "upper_mark_eV": -0.7}, "N 2p": {"electrons_per_atom": 2.6, "centre_eV": -6.28, "lower_mark_eV": -10.2, "upper_mark_eV": -0.8}}, "shares_within_0.3_eV_of_the_valence_band_top_percent": {"C 2p": 61, "O 2p": 19, "N 2p": 18, "the rest": 1}, "shares_within_0.3_eV_of_the_conduction_band_bottom_percent": {"C 2p": 59, "O 2p": 33, "N 2p": 6, "the rest": 2}, "shares_of_the_highest_filled_state_percent": {"C 2p": 60, "O 2p": 25, "N 2p": 13, "the rest": 1}, "shares_of_the_lowest_empty_state_percent": {"C 2p": 58, "O 2p": 33, "N 2p": 6, "the rest": 2}}, "ground_state": {"method": "r²SCAN+rVV10", "program": "our DFT code", "energy_above_hull_meV_per_atom": 398, "magnetic_order": "none"}, "notes_on_the_results": {"notes": ["What a shell has below the lowest energy that is counted, as in the 2s bands of N, O and F, is left out, so its count can be short. That limit may run through a band here, so the marks and centres of N 2p may depend on it.", "The remaining notes are on the crystal's structure and ground state.", "Its volume ends 7% smaller than in the measured structure from which it began. The calculation leaves out thermal and zero-point expansion."]}, "run_times": {"this_property": ["Our DFT code, r²SCAN+rVV10 single point with density of states (44 atoms, 4×4×4 k-mesh, 8×8×8 k-mesh for the density of states): 96 s on 16 vCPUs (Intel Xeon)."]}}